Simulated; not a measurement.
{"material": "amorphous SiO₂/largely crystalline HfO₂ with an oxide layer of 50% Dy and 50% W", "family": "dipole layers between amorphous silica and largely crystalline hafnia", "design": {"dopant": "Dy", "codopant": "W", "share": 50}, "added_cations_1e14_per_cm2": {"Dy": 3.63, "W": 3.63}, "method": "Learned potentials made this structure. NEP89 quenched the two films, and PET-MAD relaxed them, and then, with every mass set to 25 u, melted the middle of the stack at 5000 K, held it at 3200 K for 4.5 ps, cooled it to 1400 K in 9 ps and then to 100 K, and relaxed it. r²SCAN in our DFT code at 500 eV (PAW, Γ point, dipole correction) then relaxed it for up to 12 steps, towards 0.12 eV/Å. Atoms tagged 0 stayed where the potentials put them, and those tagged 2 moved as one body. The undoped stacks' and crystalline oxides' values were calculated beforehand in our DFT code, with the same PAW files. A threshold shift is the vacuum step of a blank, which is the same stack with a layer of HfO₂, less this stack's. The learned potential is poor for open 4f shells, so it melted Y in place of Dy, and only the DFT relaxation tells the two apart. There Dy is trivalent, with its 4f electrons held in the core, so their levels are left out of the gap.", "check_against_measurements": "This method missed its check: for six elements, differences between mean shifts were 0.32 V off, where 0.25 was allowed and predicting no change gives 0.44. That supports a large change's direction, and not its size. The other quantities are unchecked. Measured with Dy alone, in other stacks: about −0.25 V from a 1 nm cap, of which an unknown share reached the interface (Van Elshocht et al., Journal of Vacuum Science and Technology B 27, 209, 2009). No measured shift was compared for W.", "limits": "There is no silicon channel, gate metal or fixed charge, and the layer was put at the interface by hand. The potentials have no explicit long-range electrostatics. PET-MAD's energies favour large dipoles more than r²SCAN's do, so it probably exaggerates differences between layers. The slab's free faces can set its gap. The melt's height is fixed by an assumed volume for each oxide, which the added thickness mostly repeats.", "note": "This is one small glass. Its step scatters from glass to glass by 0.6 to 1.2 V, depending on the layer, so only the mean of many is a prediction. A state's shares are as our DFT code divides it among the atoms, and another division would give other shares.", "caution": "Some of these results are doubtful; see the notes after them.", "zero_of_the_shifts": "The blank only adds HfO₂ to HfO₂, which should shift nothing, yet its vacuum step lies 0.26 ± 0.05 V from that of the stack with no layer, for an unknown cause. So the zero of these shifts is unsure by about that much, and those from the blank were mostly more negative than the measured ones.", "threshold_shift_of_all_cells_V": {"mean": -0.297, "standard_error": 0.073, "cells": 128, "mean_from_the_stack_with_no_layer": -0.032}, "r2SCAN": {"vacuum_step_hafnia_less_silica_eV": -1.057, "slab_gap_eV": 3.015, "highest_filled_state_shares": {"Si": 0.0, "O": 0.96, "Hf": 0.04, "Dy": 0.0, "W": 0.0}, "lowest_empty_state_shares": {"Si": 0.01, "O": 0.4, "Hf": 0.01, "Dy": 0.02, "W": 0.55}, "threshold_shift_V": -0.559, "largest_force_left_eV_per_angstrom": 0.705, "dopants": {"Dy": {"effective_coordination_number": 5.08, "oxygen_bond_angstrom": 2.241, "share_of_its_oxygens_on_Si": 0.33, "share_of_its_oxygens_on_Hf": 0.44}, "W": {"effective_coordination_number": 4.13, "oxygen_bond_angstrom": 1.812, "share_of_its_oxygens_on_Si": 0.24, "share_of_its_oxygens_on_Hf": 0.47}}, "Si_O_Si_bridges": 43, "oxygens_on_one_Si": 10, "O_O_bonds": 0}, "structure_from_the_learned_potentials": {"cell_angstrom": [10.5, 10.5, 30.0], "elements": "Si O Si O O O O O O Si O O O O Si Si O Si O Si O O O O Si O Si Si O O Si O O Si Si Si O O O Si O Si O O O Si Si Si Si O O O O O O O O O O O Si Si O O Si O O Si O O O O Hf O O O O O O O O O O O Hf Hf Hf O Hf O O O O O Hf Hf O O Hf O Hf O O O Hf O O O O Hf Hf O O Hf O O O O Hf Hf O O Hf Hf O O Hf O O Hf O O O Hf Hf O O O Hf O Hf O Hf O O O O Dy O Dy O Dy W Dy O O O W O O O W O O O O O O O W", "tags": "11101010110010101110000110000110000010011010110111100110111000100001110011112122211211121222111221212222121122212221211121121112211112211221222211111111111111111111111111", "positions_angstrom": [[5.008, 9.614, 11.7], [10.388, 0.842, 10.353], [4.794, 7.187, 13.482], [9.895, 1.526, 6.302], [6.02, 1.998, 12.775], [2.95, 8.216, 5.58], [4.307, 8.507, 12.673], [3.954, 6.67, 9.005], [8.52, 1.683, 12.024], [9.079, 0.358, 11.177], [7.539, 0.433, 5.533], [5.524, 9.154, 5.505], [1.275, 7.508, 12.008], [8.316, 4.594, 7.945], [8.807, 8.555, 13.21], [4.426, 3.384, 8.828], [3.689, 2.927, 12.893], [7.225, 4.513, 9.155], [1.767, 2.56, 10.628], [0.412, 2.685, 6.845], [1.203, 8.597, 7.491], [1.874, 0.763, 8.469], [1.94, 2.366, 6.428], [7.22, 5.776, 10.249], [7.239, 5.983, 11.888], [10.326, 4.081, 6.28], [7.068, 9.426, 5.975], [8.041, 10.284, 8.575], [0.317, 2.795, 8.474], [5.146, 8.882, 10.245], [0.955, 3.276, 11.828], [9.375, 7.399, 7.525], [2.1, 6.208, 7.074], [9.219, 7.242, 5.908], [4.06, 9.236, 6.234], [2.875, 1.327, 7.279], [0.017, 10.32, 17.039], [3.12, 4.274, 8.499], [8.546, 5.795, 5.583], [8.447, 3.26, 11.496], [7.862, 10.088, 17.093], [1.636, 7.568, 6.301], [8.106, 7.276, 12.404], [5.764, 4.244, 8.474], [7.632, 3.257, 10.114], [4.582, 2.112, 11.854], [8.265, 1.59, 6.41], [4.015, 8.281, 9.244], [1.387, 7.573, 10.446], [4.655, 2.884, 10.397], [7.901, 10.345, 10.166], [0.289, 7.352, 5.375], [3.415, 0.221, 6.235], [9.99, 3.669, 11.243], [2.582, 8.586, 9.956], [9.588, 9.929, 8.239], [7.826, 4.487, 12.46], [6.444, 9.964, 12.38], [9.422, 9.643, 12.163], [7.849, 1.303, 7.989], [10.303, 8.498, 8.289], [2.657, 5.803, 8.549], [1.576, 6.099, 9.721], [7.112, 9.356, 7.607], [8.732, 4.411, 6.402], [4.313, 8.902, 7.786], [8.168, 8.371, 5.374], [0.957, 1.689, 9.475], [1.391, 4.507, 12.794], [10.486, 8.123, 9.833], [4.19, 2.051, 7.925], [7.878, 3.098, 5.909], [4.315, 9.854, 19.264], [4.047, 8.36, 17.223], [7.529, 5.717, 20.923], [6.177, 6.005, 18.612], [0.645, 4.129, 24.625], [3.902, 5.772, 16.545], [4.147, 4.13, 24.626], [0.646, 9.379, 24.626], [9.398, 1.72, 22.616], [4.461, 0.361, 20.957], [7.621, 0.517, 20.978], [7.646, 9.378, 24.625], [7.6, 9.831, 19.251], [2.39, 4.067, 20.543], [5.981, 7.142, 20.378], [4.148, 9.378, 24.626], [2.341, 7.385, 20.589], [5.897, 9.695, 22.806], [5.895, 1.722, 22.616], [9.398, 9.695, 22.805], [4.212, 8.2, 20.579], [7.989, 9.543, 14.287], [9.004, 1.204, 16.933], [2.396, 8.228, 24.196], [4.143, 6.938, 24.563], [9.9, 7.915, 14.221], [9.398, 2.978, 24.198], [10.114, 4.865, 14.634], [4.147, 5.563, 23.096], [7.649, 4.129, 24.626], [7.649, 6.936, 24.566], [4.148, 1.688, 24.573], [9.377, 7.028, 20.396], [2.396, 4.447, 22.807], [2.327, 9.231, 19.117], [0.504, 8.27, 20.594], [9.398, 4.442, 22.803], [5.897, 2.978, 24.199], [9.398, 8.227, 24.197], [6.026, 0.652, 18.943], [0.647, 6.936, 24.57], [4.148, 0.316, 23.1], [2.391, 6.974, 22.612], [5.773, 3.277, 18.738], [0.648, 1.688, 24.572], [7.759, 3.056, 20.423], [6.035, 6.609, 16.524], [0.444, 9.85, 19.197], [2.399, 1.726, 22.618], [3.482, 1.111, 18.311], [7.623, 4.549, 19.068], [2.397, 2.98, 24.201], [0.378, 0.43, 20.878], [0.937, 5.741, 20.98], [9.566, 2.032, 20.621], [5.898, 4.446, 22.808], [5.898, 6.971, 22.614], [5.905, 1.903, 20.521], [7.698, 8.236, 20.636], [8.349, 3.277, 17.481], [9.231, 5.682, 18.968], [7.648, 0.313, 23.099], [0.646, 5.565, 23.096], [2.694, 3.919, 18.471], [0.621, 3.144, 20.376], [7.647, 1.686, 24.568], [0.648, 0.315, 23.099], [2.223, 6.545, 18.696], [7.649, 5.562, 23.097], [9.4, 6.971, 22.614], [5.897, 8.228, 24.196], [2.398, 9.699, 22.809], [4.333, 2.904, 16.419], [9.361, 8.566, 18.745], [5.466, 0.304, 14.881], [9.27, 8.486, 16.37], [1.447, 7.371, 16.023], [1.218, 6.573, 13.806], [6.131, 4.884, 15.522], [8.157, 4.278, 15.599], [2.844, 7.076, 17.118], [4.232, 4.177, 14.564], [10.324, 2.396, 15.707], [0.711, 2.207, 13.108], [9.231, 0.925, 18.934], [6.79, 0.646, 13.904], [4.203, 0.531, 11.58], [2.152, 3.94, 15.361], [4.011, 2.872, 20.416], [4.069, 2.793, 18.164], [3.784, 5.664, 20.93], [7.829, 1.756, 15.026], [5.756, 6.188, 12.538], [3.507, 6.26, 13.853], [7.997, 6.563, 16.367], [5.991, 8.633, 18.882], [5.582, 7.574, 14.839], [0.705, 3.412, 14.546]]}, "structure_after_r2SCAN": {"cell_angstrom": [10.5, 10.5, 30.0], "elements": "Si O Si O O O O O O Si O O O O Si Si O Si O Si O O O O Si O Si Si O O Si O O Si Si Si O O O Si O Si O O O Si Si Si Si O O O O O O O O O O O Si Si O O Si O O Si O O O O Hf O O O O O O O O O O O Hf Hf Hf O Hf O O O O O Hf Hf O O Hf O Hf O O O Hf O O O O Hf Hf O O Hf O O O O Hf Hf O O Hf Hf O O Hf O O Hf O O O Hf Hf O O O Hf O Hf O Hf O O O O Dy O Dy O Dy W Dy O O O W O O O W O O O O O O O W", "tags": "11101010110010101110000110000110000010011010110111100110111000100001110011112122211211121222111221212222121122212221211121121112211112211221222211111111111111111111111111", "positions_angstrom": [[4.957, 9.534, 11.658], [10.377, 0.832, 10.331], [4.723, 7.092, 13.427], [9.895, 1.526, 6.302], [5.977, 1.883, 12.712], [2.95, 8.216, 5.58], [4.27, 8.438, 12.636], [3.954, 6.67, 9.005], [8.495, 1.655, 12.0], [9.076, 0.347, 11.154], [7.539, 0.433, 5.533], [5.524, 9.154, 5.505], [1.299, 7.514, 11.998], [8.316, 4.594, 7.945], [8.768, 8.462, 13.053], [4.426, 3.384, 8.828], [3.647, 2.865, 12.808], [7.225, 4.482, 9.134], [1.768, 2.52, 10.621], [0.412, 2.685, 6.845], [1.203, 8.597, 7.491], [1.874, 0.763, 8.469], [1.94, 2.366, 6.428], [7.179, 5.744, 10.191], [7.161, 5.931, 11.816], [10.326, 4.081, 6.28], [7.068, 9.426, 5.975], [8.041, 10.284, 8.575], [0.317, 2.795, 8.474], [5.156, 8.828, 10.212], [0.94, 3.196, 11.833], [9.375, 7.399, 7.525], [2.1, 6.208, 7.074], [9.219, 7.242, 5.908], [4.06, 9.236, 6.234], [2.875, 1.327, 7.279], [-0.166, 9.92, 16.857], [3.12, 4.274, 8.499], [8.546, 5.795, 5.583], [8.436, 3.233, 11.467], [7.673, 9.722, 16.816], [1.636, 7.568, 6.301], [8.007, 7.26, 12.227], [5.764, 4.244, 8.474], [7.643, 3.221, 10.074], [4.546, 2.03, 11.804], [8.265, 1.59, 6.41], [4.006, 8.27, 9.227], [1.392, 7.576, 10.439], [4.667, 2.838, 10.373], [7.886, 10.345, 10.156], [0.289, 7.352, 5.375], [3.415, 0.221, 6.235], [9.983, 3.624, 11.239], [2.58, 8.592, 9.936], [9.588, 9.929, 8.239], [7.766, 4.451, 12.4], [6.416, 9.862, 12.29], [9.429, 9.603, 12.099], [7.849, 1.303, 7.989], [10.303, 8.498, 8.289], [2.657, 5.803, 8.549], [1.578, 6.103, 9.714], [7.112, 9.356, 7.607], [8.732, 4.411, 6.402], [4.313, 8.902, 7.786], [8.168, 8.371, 5.374], [0.952, 1.68, 9.466], [1.392, 4.402, 12.781], [10.49, 8.121, 9.827], [4.19, 2.051, 7.925], [7.878, 3.098, 5.909], [4.063, 9.313, 18.826], [3.717, 8.348, 16.892], [7.211, 5.152, 20.67], [5.88, 5.393, 18.405], [0.3, 3.531, 24.323], [3.684, 5.772, 16.48], [3.802, 3.532, 24.323], [0.301, 8.78, 24.323], [9.053, 1.122, 22.314], [4.113, -0.222, 20.606], [7.266, -0.083, 20.67], [7.302, 8.779, 24.322], [7.339, 9.292, 18.914], [2.044, 3.549, 20.208], [5.705, 6.567, 20.081], [3.803, 8.78, 24.323], [2.048, 6.841, 20.316], [5.552, 9.097, 22.503], [5.55, 1.124, 22.314], [9.053, 9.097, 22.502], [3.946, 7.64, 20.109], [7.954, 9.397, 14.164], [8.835, 0.847, 16.729], [2.051, 7.63, 23.894], [3.798, 6.34, 24.261], [9.805, 7.691, 14.02], [9.053, 2.38, 23.896], [9.855, 4.49, 14.49], [3.802, 4.965, 22.793], [7.304, 3.53, 24.324], [7.304, 6.338, 24.264], [3.803, 1.09, 24.27], [9.111, 6.477, 20.103], [2.052, 3.849, 22.505], [2.005, 8.57, 18.68], [0.226, 7.747, 20.319], [9.053, 3.844, 22.501], [5.552, 2.38, 23.896], [9.053, 7.629, 23.894], [5.726, 0.033, 18.623], [0.302, 6.338, 24.267], [3.804, -0.282, 22.798], [2.046, 6.376, 22.309], [5.47, 2.664, 18.482], [0.303, 1.089, 24.269], [7.416, 2.469, 20.212], [5.841, 6.468, 16.514], [0.151, 9.343, 18.925], [2.054, 1.127, 22.315], [3.187, 0.603, 17.981], [7.282, 3.961, 18.885], [2.052, 2.382, 23.898], [0.083, -0.1, 20.605], [0.583, 5.21, 20.671], [9.244, 1.5, 20.367], [5.553, 3.847, 22.505], [5.553, 6.373, 22.311], [5.548, 1.289, 20.232], [7.383, 7.678, 20.287], [8.098, 2.809, 17.314], [8.888, 5.126, 18.71], [7.303, -0.285, 22.796], [0.302, 4.967, 22.793], [2.315, 3.389, 18.175], [0.275, 2.624, 20.112], [7.302, 1.088, 24.265], [0.304, -0.283, 22.796], [1.93, 6.03, 18.452], [7.304, 4.964, 22.794], [9.055, 6.372, 22.311], [5.552, 7.63, 23.893], [2.053, 9.101, 22.506], [4.032, 2.547, 16.167], [9.104, 8.067, 18.464], [5.412, 0.17, 14.791], [9.09, 8.143, 16.111], [1.13, 7.094, 15.918], [1.16, 6.394, 13.693], [5.899, 4.661, 15.481], [7.913, 4.077, 15.542], [2.526, 7.011, 17.045], [4.016, 4.104, 14.527], [10.388, 2.079, 15.785], [0.662, 2.08, 13.065], [8.928, 0.399, 18.707], [6.729, 0.506, 13.802], [4.165, 0.454, 11.525], [1.939, 3.967, 15.337], [3.66, 2.334, 20.089], [3.735, 2.306, 17.887], [3.444, 5.112, 20.647], [7.832, 1.573, 14.884], [5.683, 6.117, 12.462], [3.418, 6.192, 13.77], [7.796, 6.29, 16.236], [5.797, 7.966, 18.343], [5.523, 7.419, 14.786], [0.572, 3.171, 14.578]]}, "notes_on_the_results": {"known_limit": "Where our DFT code holds a lanthanide's 4f shell in the core, it uses pslibrary's PAW files with an added f projector. That projector was set by agreement with VASP, so a repeat in VASP isn't wholly independent. "}, "run_times": ["melt and quench of 2 cells with the learned potential PET-MAD, 64 runs (170 atoms): 2,054 to 5,430 s each on 4 vCPUs (AMD EPYC, Intel Xeon).", "r²SCAN relaxation in our DFT code, 128 runs (170 atoms): 115 to 960 s each on 16 vCPUs (AMD EPYC, Intel Xeon).", "HSE06 single point in our DFT code, 4 runs (170 atoms): 704 to 1,156 s each on 16 vCPUs (AMD EPYC, Intel Xeon)."]}